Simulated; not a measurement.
{"formula": "Sr3Fe3SbSi2O14", "space_group": "P321", "property": "magnetic ground state among collinear orders", "method": {"name": "r²SCAN+U (U = 2.5 eV on Fe)", "program": "dft", "known_error": "On oxides and halides with a U in our tests, it told rightly whether a magnet has a net moment or is an antiferromagnet in 158 of 184, missed measured ordered moments by 0.3 μB on average, and gave an order to 10 of 11 that really have none."}, "notes": ["The moments are spins alone, and a site's is that within a sphere whose radius is about 0.4 of its atom's shortest bond.", "A label such as O2 counts that element's sites, in the structure's order.", "The values with spin–orbit coupling rest on a further run, with no atom moved and the spins started along c. All the others leave it out.", "In our tests on oxides, the gap in r²SCAN with a U missed measured ones by 0.5 eV on average, and was about as often too wide as too narrow."], "caution": "Some of these results are doubtful; see the notes after them.", "values": {"magnetic_order": "ferrimagnetic", "kind_of_order_is_decided_in_this_method": false, "net_moment_μB_per_formula_unit": 5.0, "magnetisation_T": 0.19, "site_moments_μB": {"Fe": [3.83, -3.83], "O2": [0.14, -0.13], "O3": [0.11, -0.11]}, "with_spin_orbit": {"sizes_of_spin_moments_μB": {"Fe": 3.83, "O": {"from": 0.0, "to": 0.16}}, "net_spin_moment_μB_per_formula_unit": 5.0}, "without_it_on_the_same_k_points": {"sizes_of_spin_moments_μB": {"Fe": 3.83, "O": {"from": 0.0, "to": 0.16}}, "net_spin_moment_μB_per_formula_unit": 5.0}, "list_of_orders": [{"order": "the ground state's order (spins opposed in 2/3 of the Fe–Fe pairs at 3.59 Å, none at 5.17 Å and 2/3 at 5.52 Å)", "energy_meV_per_magnetic_atom": -16.0}, {"order": "spins opposed in none of the Fe–Fe pairs at 3.59 Å, all at 5.17 Å and 2/3 at 5.52 Å", "energy_meV_per_magnetic_atom": -15.0}, {"order": "spins opposed in 2/3 of the Fe–Fe pairs at 3.59 Å, all at 5.17 Å and 2/3 at 5.52 Å", "energy_meV_per_magnetic_atom": -13.8}, {"order": "spins opposed in 2/3 of the Fe–Fe pairs at 3.59 Å, none at 5.17 Å and 1/3 at 5.52 Å", "energy_meV_per_magnetic_atom": -12.8}, {"order": "parallel spins", "energy_meV_per_magnetic_atom": 0}]}, "structure": {"cell": {"a": 8.329, "c": 5.166}, "sites": [["Sr", "3e", 0.4323, 0, 0], ["Fe", "3f", 0.7515, 0, 0.5], ["Sb", "1a", 0, 0, 0], ["Si", "2d", "1/3", "2/3", 0.4627], ["O", "2d", "1/3", "2/3", 0.7726], ["O", "6g", 0.0888, 0.2201, 0.7731], ["O", "6g", 0.1679, 0.6932, 0.3315]], "relaxed_in": "r²SCAN+U (U = 2.5 eV on Fe)", "starting_structure": "a calculated one from the Materials Cloud three-dimensional crystals database, as copied in the data set Massive Atomic Diversity"}, "ground_state": {"method": "r²SCAN+U", "program": "dft", "energy_above_hull_meV_per_atom": 0}, "notes_on_the_results": {"notes": ["By their coarse meshes of k-points, the list's energies can be several meV off.", "The magnetic order is undecided, since most of the net moment is that of Fe spins, alone or in chains or layers, on which the other spins' couplings largely cancel, and no order was obtained that differs only in that these alternate. The values are for the one that ends lowest. Spins are opposed in 2/3 of the Fe–Fe pairs at 3.59 Å and in none at 5.17 Å.", "This is the lowest state found from nine collinear starts. The list's distances and energies, per Fe, are from rougher runs with fewer k-points, on the structure relaxed from parallel spins. With the full k-points, and relaxed only where that promised a gain, this state lies 16.0 meV per Fe below parallel spins. The list leaves out further states, from −10.5 up.", "By our own fit to the orders' energies, the couplings compete. So a non-collinear order, which this search leaves out, is likely to be lower."]}}